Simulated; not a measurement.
{"formula": "Ru2VSi", "space_group": "Fm-3m", "property": "relaxed structure and ground state", "method": {"name": "r²SCAN+D3", "program": "dft", "in_general": "The crystal is relaxed with density functional theory in a plane-wave PAW code, using r²SCAN+D3, with spin. That is r²SCAN, a meta-GGA functional, with the D3(BJ) correction for dispersion forces. DFT starts from a learned potential's guess (PET-MAD or PET-OMat) where that lies near the starting structure, and from the starting structure too where the guess goes far. A few collinear magnetic orders are tried wherever a moment survives, and the relaxation keeps the starting symmetry unless such an order lowers it. All this is at 0 K, for perfectly ordered crystals, without zero-point energy, spin–orbit coupling or a Hubbard U. D3 adds an attraction between pairs of atoms, whose strength goes by their elements and their numbers of neighbours. It is used with Becke–Johnson damping and without its three-body term. D4 has one, but its pair terms differ too, since they depend on charges and have other fitted numbers. In the binding between layers, chains or molecules, that difference outweighed the triples in about half of 38 crystals that we compared. For some elements the pairs' strength can change abruptly with the number of neighbours, which put steps of up to 75 meV per atom in the energies of their measured crystals as we scaled the cells. Such steps turned up with Cr, Mn, Fe, Co, Ni, Ge, Mo, Tc, Ru, Pd, In, Sn, W, Re, Tl and Pb, though seldom with some of them.", "caveats": ["In our tests, without D3, r²SCAN made most magnetic metals' net moments too large, a few by over half. A weak moment can be several times too large, and even a large one may not be real."]}, "notes": ["In our tests, without D3, r²SCAN made most magnetic metals' net moments too large, a few by over half. A weak moment can be several times too large, and even a large one may not be real.", "The dispersion term of r²SCAN+D3 can change abruptly with an atom's number of neighbours. As we scaled measured crystals' cells, this put steps of up to 7 meV per atom in the energies of some with Ru. We didn't check this crystal or its elements' references for such a step. One could make its cell and energy wrong."], "structure": {"cell": {"a": 5.87}, "sites": [["Ru", "8c", 0.25, 0.25, 0.25], ["V", "4a", 0, 0, 0], ["Si", "4b", 0.5, 0.5, 0.5]], "relaxed_in": "r²SCAN+D3", "starting_structure": "a calculated one from the Materials Project", "before_relaxation": {"space_group": "Fm-3m", "cell": {"a": 5.907}, "sites": [["Ru", "8c", 0.25, 0.25, 0.25], ["V", "4a", 0, 0, 0], ["Si", "4b", 0.5, 0.5, 0.5]]}}, "values": {"volume_Å3_per_atom": 12.64, "density_g_per_cm3": 9.23, "formation_energy_eV_per_atom": -0.671, "band_gap_eV": 0.0, "magnetic_order": "antiferromagnetic", "net_spin_moment_μB_per_formula_unit": 0.0, "largest_atomic_spin_moment_μB": 0.92}, "notes_on_the_results": {"notes": ["Relaxed Ru₂VSi: space group Fm-3m, 4 atoms in the primitive cell, 12.64 Å³ per atom, 9.23 g/cm³", "Neighbours: Ru has 4 V at 2.54 Å, 4 Si at 2.54 Å and 6 Ru at 2.94 Å. V has 8 Ru at 2.54 Å and 6 Si at 2.94 Å. Si has 8 Ru at 2.54 Å and 6 V at 2.94 Å.", "Formation energy: −0.671 eV per atom, from hcp Ru (space group P6_3/mmc), bcc V (space group Im-3m) and Si (space group Fd-3m).", "Magnetism: antiferromagnetic, with no net moment. Spins are opposed in 2/3 of the V–V pairs at 4.15 Å and in none at 5.87 Å. The spins form alternating (100) layers, 2.9 Å apart. The moments within atomic spheres, whose radii are about 0.4 of each atom's shortest bond and so grow with it, are V ±0.92 μB.", "This is the lowest state found from six collinear starts. On the structure relaxed from parallel spins, rougher runs with fewer k-points give the states these energies in meV per V, by the share of V–V pairs that are opposed: this order (2/3 at 4.15 Å and none at 5.87 Å), −3.5; parallel, 0; 2/3 at 4.15 Å and 1/3 at 5.87 Å, +11.0; 1/4 at 4.15 Å and half at 5.87 Å, +11.1. With each relaxed and with the full k-points, this state lies 4.4 meV per V below parallel spins. The list leaves out further states, from +20 up.", "Band gap (r²SCAN+D3): none, so it is a metal. The density of states at the Fermi level, averaged over about 0.1 eV, is 0.50 per eV per atom."]}, "run_times": {"this_calculation": ["The learned potential PET-OMat, first guess at the structure, which DFT may not use (4 atoms): 7 s on 4 vCPUs (Intel Xeon).", "r²SCAN+D3 single point, 9 runs: from 6 s (4 atoms, 9×9×9 k-mesh, light settings) to 51 s (16 atoms, 216 k-points, spin-polarised, light settings) on 4 vCPUs, summing to 2.7 min.", "r²SCAN+D3 single point, 2 runs (spin-polarised): 9 s (8 atoms, 2,048 k-points) and 24 s (16 atoms, 256 k-points, light settings) on 16 vCPUs.", "r²SCAN+D3 relaxation (4 atoms, 9×9×9 k-mesh, spin-polarised, 5 steps): 12 s on 4 vCPUs (AMD EPYC).", "r²SCAN+D3 relaxation, 2 runs (spin-polarised): 7 s (4 atoms, 16×16×16 k-mesh, 2 steps) and 18 s (8 atoms, 2,048 k-points, 4 steps) on 16 vCPUs (AMD EPYC).", "r²SCAN+D3 single point with band energies (8 atoms, 2,048 k-points, bands at 207 k-points, spin-polarised): 14 s on 16 vCPUs (AMD EPYC).", "s-dftd3, D3 dispersion energies at several volumes (4 atoms): 1 s on 4 vCPUs (Intel Xeon).", "Together these used 31 vCPU-minutes."]}}